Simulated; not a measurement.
{"formula": "HoAcO3", "space_group": "Pnma", "property": "refractive index and optical absorption", "method": {"name": "r²SCAN by independent particles, moved to HSE06's gap, without excitons, local fields, phonons or spin–orbit coupling", "program": "our DFT code", "known_error": "We have no test with 4f electrons held in the core, and in our tests on 54 other crystals with direct gaps over 1.2 eV, it missed the refractive index measured below the gap by 3% on average."}, "notes": ["The 4f electrons of Ho are held in the core, so every transition from or to them is missing, and the real crystal can absorb light below these onsets.", "The remaining notes are on the crystal's structure and ground state.", "Ho is calculated as trivalent, with its 4f electrons held in the core, so their moment and levels are left out. Its PAW file is pslibrary's, regenerated with an added f projector that was set by agreement with VASP.", "The gap in r²SCAN is usually too narrow, but the 4f levels that are left out, above all Pr's and Tb's, can really lie inside a wide gap, and make the real one narrower still.", "The ground state's values with spin–orbit coupling are our DFT code's without it, plus the changes that VASP finds in r²SCAN, since our DFT code can't add it with our PAW files that hold 4f electrons in the core."], "caution": "Some of these results are doubtful; see the notes after them.", "values": {"refractive_index_at_long_wavelengths": 1.99, "electronic_permittivity": 3.95, "refractive_index_at_589_nm": 2.02, "refractive_index_at_589_nm_by_polarisation": {"along a": 2.02, "along b": 2.0, "along c": 2.04}, "birefringence_at_long_wavelengths": 0.03, "birefringence_at_589_nm": 0.033, "abbe_number": 44, "onset_of_direct_absorption_at_1_per_μm_eV": 5.99, "onset_above_band_gap_eV": 0.17, "onset_of_direct_absorption_at_10_per_μm_eV": 6.6, "direct_absorption_at_589_nm_per_μm": 0, "efficiency_of_an_ideal_solar_cell_0.5_μm_thick_by_direct_absorption_percent": 0.0}, "structure": {"cell": {"a": 6.149, "b": 8.571, "c": 5.993}, "sites": [["Ho", "4a", 0, 0, 0], ["Ac", "4c", 0.0465, 0.25, 0.487], ["O", "4c", 0.4554, 0.25, 0.6106], ["O", "8d", 0.2005, 0.5594, 0.6996]], "relaxed_in": "r²SCAN", "starting_structure": "a calculated one from the Open Quantum Materials Database"}, "ground_state": {"method": "r²SCAN", "program": "our DFT code", "energy_above_hull_meV_per_atom": 0, "magnetic_order_without_4f_moments": "none"}, "notes_on_the_results": {"notes": ["Every transition is moved up by 0.82 eV, which makes the least direct gap 5.91 eV, as in HSE06. The band gap in HSE06 is 5.82 eV, and without phonons nothing is absorbed between the two.", "The transition across r²SCAN's least direct gap, at Γ, is allowed: its Kane energy 2|p|²/m is 4.05 eV, as a mean over polarisations (6.4 along a, 5.7 along b and 0.00 along c). That is summed over the 2 transitions within about 0.03 eV of the lowest.", "Some polarisation reaches 1 per μm at 5.95 eV, and at 6.07 eV all of them do, a spread of 0.13 eV. By axis, it is first reached at 5.95 eV along a, 5.97 eV along b and 6.07 eV along c.", "Up to 13 eV, the mean ε₂, smoothed by 0.1 eV, has a peak of 6.8 at 8.5 eV.", "Spin–orbit coupling, which is left out, narrows the least direct gap by an estimated 0.06 eV, and may move the onsets by as much.", "The onsets share the error of HSE06's gap. In our tests on crystals other than halides to which it gave 4 to 6 eV, HSE06 missed 14 measured band gaps by 0.4 eV on average, nearly always too narrow, and 28 edges of absorption by as much, either way."]}, "run_times": {"this_property": ["Our DFT code, HSE06 single point with band energies (20 atoms, 24 k-points, bands at 6 k-points): 9.0 min on 32 vCPUs (Intel Xeon).", "Our DFT code, r²SCAN single point with independent-particle optics, 2 runs (20 atoms, 72 k-points): 73 s (1 k-point for the optics, 109 empty bands) and 17 min (134 empty bands, k·p interpolation between the k-points) on 4 vCPUs (Intel Xeon).", "Together these used 6.0 vCPU-hours."]}}